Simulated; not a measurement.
{"film": "amorphous InGaZnO₄ (cooled at 3 K/ps)", "defect": "two H in an oxygen vacancy", "method": "Plane-wave PAW DFT in VASP 6.6.1, with the potentials In_d, Ga_d_GW, Zn, O and H, at 450 eV, in a periodic amorphous cell of about 72 metal atoms, made self-consistent at the one k-point (¼, ¼, ¼). Each run begins with a rough one in PBEsol, which in a charged cell gives a BRMIX warning, as it starts from neutral atoms. Every run is a single point at a structure that r²SCAN relaxed in our DFT code, in a cell that a learned potential had quenched. A defect's structure is a minimum from a search about one site. It needn't be the lowest there, nor its charge the stable one. The cell has one defect for about 100 O, and a uniform background cancels any charge. Its O are matched to the perfect film's by the least movement, which also names any vacant site, and a distance from the defect is from the nearest of that site and its H. r²SCAN and LAK are meta-GGAs, and HSE06 is a screened hybrid. A quadrupole coupling, as NMR sees it, is C_Q = eQV_zz/h, where V_zz is the largest principal value in size of the electric field gradient at the nucleus, with the atoms at rest and no spin. η is that tensor's asymmetry, from 0 to 1, and near 1 the sign of C_Q means little. Q is 2.85783 for ²H, −25.58 for ¹⁷O, 772 for ¹¹⁵In, 107 for ⁷¹Ga and 122 for ⁶⁷Zn, in mb (Pyykkö, Mol. Phys. 116, 1328, 2018), the last good to 8%. The cores are frozen, so their polarisation is left out. The atoms described are any H, any hydroxyl's O, the nearest metal to any H on metal and, where electrons are trapped, the nearby metal or pair of metals whose spheres gain most s electrons in r²SCAN. Beside an H, those must also match the metals that hold the electrons in our DFT code. If that leaves no O or no metal, the most changed one is added, which is that within 4 Å whose 1s level the defect moves most, up or down. In, Ga and Zn count as bonded to O within 2.65, 2.35 and 2.5 Å, and to H within 2.45, 2.2 and 2.25, and H to O within 1.3.", "film's_making": "The film is modelled by 8 cubic, periodic and stoichiometric cells of 168 atoms, with no surface and no hydrogen of their own. A learned potential cooled each from a melt, at 3 K/ps from 1,900 to 700 K, at no pressure. r²SCAN relaxed the cells to zero pressure, though a cube keeps a shear stress of about 1 GPa, and aged them: it put a vacancy (neutral, and +2) or a proton at each O, or a hydride beside each metal atom, relaxed, undid that and relaxed again, and kept any form that was over 0.04 eV lower with no O–O or metal–metal bond. A wider search can still find lower ones. A sputtered or ALD film isn't made so, and its structure may differ.", "known_errors": "Against PySCF's r²SCAN with all electrons in 11 small molecules, the gradients at In, Ga and Zn were on average 10 to 12% too small with the usual potentials, and 2 to 4% with semicore ones, which free the next s and p shells. With either they were about 4% too small at O, and 3% too large at H. In four cells of amorphous InGaZnO₄, semicore potentials raised In's by 10%, Ga's by 9% and Zn's by 4%. No value here is corrected for that. In five defects' cells with the usual potentials, a cutoff of 600 eV or four k-points moved an element's in r²SCAN by under 1% on average. No larger cell was tried, and no second code has repeated a film.", "lab_check": "Against seven measured couplings of Zn, Ga and O in crystalline oxides and hydroxides, r²SCAN's median miss was 20%, which misses our bar of 15%, LAK's 20% and HSE06's 18%. r²SCAN's were 20 to 26% too small at three Ga, 43% at the one Zn, and up to 17% too large at three O. With semicore potentials, which we tried afterwards, its median miss was 18%. We found none at In or H, or in a film.", "series": "Quadrupole couplings: pairs of H in oxygen vacancies in amorphous InGaZnO₄ (cooled at 3 K/ps)", "cell": {"name": "cell 7, site 114", "atoms_with_no_defect": "In24 Ga24 Zn24 O96", "side_Å": 12.9, "film's_density_g/cm³": 5.88}, "charge": "+2", "hydrogen_is": "one H on metal and a hydroxyl", "metals_about_the_vacant_site_in_the_perfect_film": "In3Zn", "atoms_within_4_Å_of_the_defect_or_described_below,_by_their_numbers_in_this_cell,_xyz_in_Å": "the vacant site: -0.40 -0.12 -0.27; H 167: 0.00 0.00 0.00; H 168: 2.39 2.64 -0.01; O 82: 2.33 1.68 -0.25; O 103: 2.72 4.01 1.10; In 4: 1.33 -0.65 -1.24; In 19: -0.97 0.56 1.65; Ga 36: 2.00 0.87 1.53; O 153: 0.16 0.55 -2.56; O 101: -2.14 1.58 0.26; Zn 62: 1.44 3.46 -2.23; In 16: -1.40 1.77 -1.70; O 154: 0.54 2.09 1.70; O 135: 0.84 -2.47 -0.02; In 18: 4.12 1.17 -1.31; Ga 30: 1.05 3.84 1.98; Zn 51: -1.09 -2.71 0.28; O 132: 0.92 -0.45 2.54; In 5: 4.41 3.13 1.89; O 98: 5.19 2.29 0.03; O 126: -1.76 -1.55 1.76; O 111: 3.27 2.67 -2.74; O 130: 2.70 -0.72 0.70; O 152: 3.19 1.57 2.74; Ga 43: 1.67 -2.06 1.67; O 115: -3.47 -0.79 -0.76; O 93: 2.11 5.31 -1.76; In 0: 2.38 5.91 0.21; O 119: -0.38 3.58 -1.66; O 141: 0.44 5.34 1.10; O 124: -1.99 -3.21 -1.31; O 163: 1.44 -2.34 -2.56; Zn 57: -3.64 -1.31 1.06; Zn 49: 3.69 4.75 -2.80; O 112: 3.32 -0.55 -2.09; Zn 65: -0.86 4.84 -0.18", "nuclei": [{"nucleus": "²H of atom 167", "is": "an H on metal", "neighbours_(and_how_many_O_each_metal_has)": "In at 1.92 Å (5 O), In at 1.99 Å (5 O); nearest O at 2.61 and 2.62 Å", "C_Q_MHz": {"r²SCAN": 0.056, "LAK": 0.058, "HSE06": 0.058}, "η": {"r²SCAN": 0.11, "LAK": 0.12, "HSE06": 0.1}}, {"nucleus": "²H of atom 168", "is": "a hydroxyl's H", "neighbours_(and_how_many_O_each_metal_has)": "nearest O at 0.987 and 1.79 Å; its O has Ga at 1.97 Å (5 O), In at 2.14 Å (5 O)", "C_Q_MHz": {"r²SCAN": 0.227, "LAK": 0.225, "HSE06": 0.228}, "η": {"r²SCAN": 0.06, "LAK": 0.06, "HSE06": 0.06}}, {"nucleus": "¹⁷O of atom 82", "is": "a hydroxyl's O", "neighbours_(and_how_many_O_each_metal_has)": "Ga at 1.97 Å (5 O), In at 2.14 Å (5 O); H at 0.987 Å", "from_the_defect_Å": 0.99, "in_the_perfect_film": "Ga at 1.95 Å (5 O), In at 2.11 Å (4 O), Zn at 2.21 Å (5 O), In at 2.29 Å (7 O)", "moved_from_there_Å": 0.42, "in_the_perfect_film_in_r²SCAN": {"C_Q_MHz": -1.87, "η": 0.5}, "C_Q_MHz": {"r²SCAN": -5.44, "LAK": -5.7, "HSE06": -5.48}, "η": {"r²SCAN": 0.66, "LAK": 0.57, "HSE06": 0.69}}, {"nucleus": "¹¹⁵In of atom 4", "is": "the nearest metal to an H on metal", "neighbours": "O at 2.13, 2.15, 2.17, 2.25 and 2.38 Å; H at 1.92 Å; nearest metal Ga at 3.14 Å", "from_the_defect_Å": 1.92, "in_the_perfect_film": "O at 2.14, 2.15, 2.19, 2.19, 2.29, 2.35 and 2.46 Å; nearest metal Ga at 3.09 Å", "moved_from_there_Å": 0.18, "in_the_perfect_film_in_r²SCAN": {"C_Q_MHz": -128, "η": 0.11}, "C_Q_MHz": {"r²SCAN": 183, "LAK": 181, "HSE06": 191}, "η": {"r²SCAN": 0.69, "LAK": 0.7, "HSE06": 0.68}}], "other_atoms_within_4_Å": {"columns": "the atom (and its neighbours), its distance from the defect in Å, C_Q in MHz in the perfect film in r²SCAN, the same here in r²SCAN, LAK and HSE06, and η here in r²SCAN", "rows": ["O 103 (In2Ga) 1.79 4.72 3.21 2.91 3.45 0.27", "In 19 (5 O and 1 H, was 6 O) 1.99 -152 -136 -135 -142 0.53", "Ga 36 (5 O) 2.37 19.5 -9.6 -9.6 -10.0 0.80", "O 153 (In2Ga) 2.44 4.15 5.31 4.85 5.62 0.47", "O 101 (In2Ga) 2.49 4.60 5.64 5.23 5.91 0.26", "Zn 62 (4 O, was 5 O) 2.55 -23.9 25.9 26.4 26.4 0.76", "In 16 (5 O) 2.57 94 198 196 205 0.28", "O 154 (InGa2) 2.58 5.59 5.59 5.26 5.80 0.71", "O 135 (InGa2Zn) 2.61 2.91 2.01 2.01 1.95 0.53", "In 18 (5 O, was 4 O) 2.61 -311 -354 -352 -379 0.48", "Ga 30 (4 O) 2.68 -14.9 19.3 19.4 20.0 0.66", "Zn 51 (4 O) 2.74 -23.7 18.9 19.3 19.3 0.84", "O 132 (InGa3) 2.74 2.71 1.90 1.82 1.97 0.61", "In 5 (6 O) 2.81 179 168 166 174 0.70", "O 98 (In2GaZn, was In2Zn) 2.82 3.79 -3.46 -3.26 -3.69 0.72", "O 126 (InGaZn2) 2.83 -2.94 2.40 2.29 2.47 0.84", "O 111 (InGaZn2) 2.87 2.89 2.92 2.73 3.09 0.71", "O 130 (InGa2Zn) 2.88 -2.65 -2.01 -1.95 -2.05 0.31", "O 152 (In2GaZn) 3.05 -2.12 1.87 1.79 2.01 0.92", "Ga 43 (5 O) 3.14 -14.8 -16.7 -16.6 -17.2 0.90", "O 115 (InGaZn) 3.18 4.38 4.37 4.01 4.55 0.35", "O 93 (InZn3) 3.21 -2.45 -3.01 -2.81 -3.22 0.39", "In 0 (5 O) 3.28 -140 -130 -128 -137 0.35", "O 119 (InZn3) 3.36 -2.11 -1.66 -1.52 -1.82 0.59", "O 141 (InGaZn) 3.52 3.33 3.22 3.07 3.30 0.47", "O 124 (GaZn2) 3.63 5.23 5.02 4.64 5.19 0.47", "O 163 (InGa3) 3.68 -2.83 -2.70 -2.53 -2.86 0.42", "Zn 57 (4 O) 3.70 16.9 18.4 18.8 18.7 0.68", "Zn 49 (4 O) 3.74 -21.6 -25.4 -25.8 -26.6 0.56", "O 112 (In2Ga) 3.92 -5.30 5.83 5.44 6.10 0.73", "Zn 65 (4 O) 3.93 19.6 -21.2 -21.4 -22.1 0.90"]}, "run_times": ["r²SCAN ground state, with core levels and field gradients, in VASP, 2 runs (168 to 169 atoms): 657 to 1,044 s each on 16 vCPUs (Intel Xeon).", "LAK ground state, with core levels and field gradients, in VASP (169 atoms): 866 s on 16 vCPUs (AMD EPYC).", "HSE06 ground state, with core levels and field gradients, in VASP (169 atoms): 3,933 s on 16 vCPUs (AMD EPYC)."]}